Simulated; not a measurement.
{"formula": "YMo16O44", "space_group": "P1", "property": "Bader charges", "method": {"name": "r²SCAN+U (U = 2.7 eV on Mo), with Bader's analysis of the density", "program": "our DFT code", "known_error": "In our tests on over 100 crystals, our DFT code's and VASP's mean charges of an element differed by 0.01 e in the median, and by about 0.3 e at most, in perchlorates, where our DFT code's match a calculation with all the electrons."}, "notes": ["Sites are numbered by element in the order of the structure's list, and are given only where an element's atoms differ by 0.05 e or more.", "A Bader charge is not an oxidation state: in a salt it's usually smaller, and in an alloy it also counts how the atoms share the space.", "Our own script averages the atoms' charges, and gives any maximum of the density on a bond between two like atoms of a non-metal or metalloid to those atoms.", "The remaining notes are on the crystal's structure and ground state.", "The gap in r²SCAN+U may be too narrow, but a U on Mo or W can also open a gap in a crystal that is really a metal.", "r²SCAN+U can choose the wrong magnetic order, or give one to a crystal that really has none.", "With a U, an order of the d orbitals can distort a crystal far more than it really does."], "structure": {"cell": {"a": 10.884, "b": 10.9, "c": 11.18, "alpha": 90.25, "beta": 118.83, "gamma": 119.95}, "sites": [["Y", "1a", 0, 0, 0], ["Mo", "1a", 0.1989, 0.3421, 0.625], ["Mo", "1a", 0.2303, 0.5761, 0.3822], ["Mo", "1a", 0.2544, 0.6285, 0.8704], ["Mo", "1a", 0.2725, 0.8376, 0.1505], ["Mo", "1a", 0.2786, 0.8586, 0.624], ["Mo", "1a", 0.2844, 0.1231, 0.8527], ["Mo", "1a", 0.2998, 0.1494, 0.4424], ["Mo", "1a", 0.313, 0.4349, 0.147], ["Mo", "1a", 0.6917, 0.57, 0.8525], ["Mo", "1a", 0.7057, 0.8534, 0.5582], ["Mo", "1a", 0.7222, 0.881, 0.1492], ["Mo", "1a", 0.7257, 0.1485, 0.3772], ["Mo", "1a", 0.7337, 0.163, 0.8497], ["Mo", "1a", 0.7545, 0.3763, 0.1284], ["Mo", "1a", 0.778, 0.4286, 0.6245], ["Mo", "1a", 0.8041, 0.655, 0.3771], ["O", "1a", 0.0009, 0.5258, 0.7486], ["O", "1a", 0.0077, 0.4795, 0.2538], ["O", "1a", 0.0436, 0.7697, 0.5039], ["O", "1a", 0.0922, 0.8396, 0.084], ["O", "1a", 0.1709, 0.0074, 0.9196], ["O", "1a", 0.1756, 0.0885, 0.255], ["O", "1a", 0.1755, 0.1994, 0.7428], ["O", "1a", 0.2048, 0.1983, 0.5082], ["O", "1a", 0.2265, 0.4622, 0.4958], ["O", "1a", 0.2312, 0.4787, 0.7439], ["O", "1a", 0.2325, 0.4971, 0.0002], ["O", "1a", 0.2407, 0.4457, 0.2579], ["O", "1a", 0.2457, 0.2525, 0.0832], ["O", "1a", 0.2607, 0.7227, 0.4917], ["O", "1a", 0.2709, 0.7125, 0.2519], ["O", "1a", 0.2778, 0.7786, 0.006], ["O", "1a", 0.279, 0.7568, 0.7466], ["O", "1a", 0.3058, 0.022, 0.7478], ["O", "1a", 0.3152, 0.0048, 0.5051], ["O", "1a", 0.4584, 0.0208, 0.2623], ["O", "1a", 0.4657, 0.4451, 0.7507], ["O", "1a", 0.4921, 0.269, 0.9966], ["O", "1a", 0.4982, 0.6936, 0.4954], ["O", "1a", 0.5058, 0.3086, 0.507], ["O", "1a", 0.5149, 0.7348, 0.0021], ["O", "1a", 0.5381, 0.5559, 0.2498], ["O", "1a", 0.545, 0.9804, 0.7377], ["O", "1a", 0.6896, 0.997, 0.4959], ["O", "1a", 0.6973, 0.9791, 0.2523], ["O", "1a", 0.728, 0.2453, 0.2514], ["O", "1a", 0.7294, 0.2231, 0.9942], ["O", "1a", 0.7353, 0.2877, 0.7489], ["O", "1a", 0.7427, 0.2788, 0.5026], ["O", "1a", 0.7595, 0.7526, 0.9203], ["O", "1a", 0.764, 0.5667, 0.741], ["O", "1a", 0.7757, 0.5062, 0.9963], ["O", "1a", 0.7769, 0.5273, 0.2535], ["O", "1a", 0.7766, 0.541, 0.4988], ["O", "1a", 0.7989, 0.8062, 0.49], ["O", "1a", 0.8285, 0.8041, 0.2585], ["O", "1a", 0.8337, 0.9152, 0.7461], ["O", "1a", 0.8404, 0, 0.086], ["O", "1a", 0.9147, 0.1617, 0.9162], ["O", "1a", 0.9625, 0.2334, 0.4985]], "relaxed_in": "r²SCAN+U (U = 2.7 eV on Mo)", "starting_structure": "a calculated one from the Materials Cloud three-dimensional crystals database, as copied in the data set Massive Atomic Diversity"}, "values": {"mean_charges_e": {"Y": 2.39, "Mo": 2.71, "O": -1.04}, "charges_of_unlike_sites_e": {"Mo1": 2.68, "Mo2": 2.88, "Mo3": 2.36, "Mo4": 2.8, "Mo5": 2.68, "Mo6": 2.8, "Mo7": 2.81, "Mo8": 2.8, "Mo9": 2.8, "Mo10": 2.81, "Mo11": 2.8, "Mo12": 2.68, "Mo13": 2.8, "Mo14": 2.32, "Mo15": 2.68, "Mo16": 2.68, "O1": -0.99, "O2": -0.98, "O3": -1.04, "O4": -1.02, "O5": -1.01, "O6": -1.02, "O7": -1.06, "O8": -1.07, "O9": -0.99, "O10": -0.97, "O11": -1.06, "O12": -1.07, "O13": -1.02, "O14": -1.0, "O15": -1.08, "O16": -1.07, "O17": -0.98, "O18": -1.07, "O19": -1.07, "O20": -1.05, "O21": -1.08, "O22": -1.05, "O23": -1.07, "O24": -1.05, "O25": -1.07, "O26": -1.06, "O27": -1.06, "O28": -1.06, "O29": -1.07, "O30": -0.99, "O31": -1.06, "O32": -1.07, "O33": -1.04, "O34": -1.04, "O35": -1.06, "O36": -1.06, "O37": -0.99, "O38": -1.04, "O39": -1.06, "O40": -1.06, "O41": -1.03, "O42": -1.04, "O43": -1.03, "O44": -1.04}, "mean_basin_volumes_Å3": {"Y": 12.6, "Mo": 10.6, "O": 16.7}}, "ground_state": {"method": "r²SCAN+U", "program": "our DFT code", "energy_above_hull_meV_per_atom": 3, "magnetic_order": "ferrimagnetic"}, "notes_on_the_results": {"notes": ["The basins leave out 4% of the cell, where the density is under 0.001 electrons per bohr³.", "The remaining notes are on the crystal's structure and ground state.", "The crystal's relaxation began in space group R-3 with 61 atoms in the primitive cell, and didn't keep that symmetry."]}, "run_times": {"this_property": ["Our DFT code, r²SCAN+U single point with Bader charges (61 atoms, 48 k-points, spin-polarised): 7.8 min on 16 vCPUs (AMD EPYC)."]}}